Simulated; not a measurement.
{"formula": "CuI", "space_group": "P6_3mc", "property": "phonon spectrum", "method": {"name": "harmonic phonons by finite displacements in r²SCAN+rVV10", "program": "The DFT code for the forces and phonopy 4.13 for the interpolation, with our own scripts for the force constants and sums", "known_error": "In our tests of r²SCAN on insulators without moments, the highest optical frequency at Γ, without any longitudinal shift, was typically 1.3% from the measured one (91 crystals) and the entropy at 298 K 1.2% (62), with nine in ten within about 6 and 4%, but one soft polar mode was 30% too low."}, "notes": ["The force constants are from frozen waves at 8 distinct wavevectors, on a superlattice that is at least 13 Å across.", "The LO–TO splitting is from Born charges and ε∞ found by perturbation theory with r²SCAN.", "The optical frequencies at Γ are without the shift of the longitudinal modes.", "The sums over the modes are given whether or not the crystal survives to each temperature, and leave out anharmonicity and thermal expansion.", "An instability between the calculated wavevectors could be missed, as could a weak one to a uniform strain.", "The Debye temperature is that of a Debye spectrum with the same mean frequency, and can lie far from the usual one, which rests on the sound waves.", "The dispersion's lines are in the reciprocal axes of the conventional cell, and run from Γ up to the wave that doubles the primitive cell. A point with * is interpolated, which is least sure for the lowest branches, and can make a real mode imaginary. At ζ = 0 the longitudinal modes have their shift for that direction.", "The values leave out spin–orbit coupling.", "The remaining notes are on the crystal's structure and ground state.", "r²SCAN binds monovalent Cu in halides too weakly against divalent Cu and the metal, by 0.3 to 0.5 eV for each Cu atom in our tests against measurement. So it makes the real CuCl, CuBr and CuI unstable, and halides with less Cu too stable.", "r²SCAN+rVV10 puts Cu's and Ag's filled d levels too high, so such a compound's gap is typically 1 to 2 eV too narrow, and can close.", "With spin–orbit coupling a gap in r²SCAN+rVV10 is usually too narrow, so it needn't be nearer the real one than the gap without."], "caution": "The crystal's structure or ground state is in some doubt; see the notes after the results.", "values": {"has_imaginary_modes": false, "highest_frequency_cm-1": 160, "optical_frequencies_at_gamma_cm-1": [35, 35, 112, 139, 139, 141, 141, 143, 153], "highest_longitudinal_frequency_at_gamma_cm-1": 156, "frequencies_at_zone_boundary_cm-1": {"A": [28, 28, 28, 28, 81, 81, 139, 139, 139, 139, 154, 154], "M": [35, 48, 51, 63, 101, 125, 130, 144, 145, 148, 153, 160], "L": [44, 44, 47, 47, 116, 116, 144, 144, 146, 146, 152, 152]}, "dispersion_cm-1": {"(ζ, 0, 0)": {"ζ = 0": [0, 0, 0, 35, 35, 112, 139, 141, 141, 143, 151, 153], "ζ = 1/8*": [16, 17, 38, 38, 48, 111, 140, 141, 142, 144, 151, 154], "ζ = 1/4": [28, 32, 45, 62, 70, 113, 138, 142, 144, 146, 151, 157], "ζ = 3/8*": [33, 45, 48, 65, 92, 122, 132, 144, 145, 147, 152, 159], "ζ = 1/2": [35, 48, 51, 63, 101, 125, 130, 144, 145, 148, 153, 160]}, "(ζ, ζ, 0)": {"ζ = 0": [0, 0, 0, 35, 35, 112, 139, 141, 141, 143, 151, 153], "ζ = 1/6*": [36, 39, 51, 63, 75, 115, 135, 145, 145, 146, 151, 157], "ζ = 1/4": [50, 52, 60, 63, 96, 124, 125, 141, 149, 151, 155, 157], "ζ = 1/3*": [56, 58, 58, 64, 111, 111, 134, 134, 151, 155, 155, 156], "ζ = 1/2": [35, 48, 51, 63, 101, 125, 130, 144, 145, 148, 153, 160]}, "(0, 0, ζ)": {"ζ = 0": [0, 0, 0, 35, 35, 112, 139, 139, 141, 141, 153, 156], "ζ = 1/8*": [9, 9, 23, 34, 34, 110, 139, 139, 140, 140, 153, 156], "ζ = 1/4*": [16, 16, 33, 33, 44, 104, 139, 139, 140, 140, 154, 156], "ζ = 3/8*": [23, 23, 32, 32, 64, 94, 139, 139, 140, 140, 154, 155], "ζ = 1/2": [28, 28, 28, 28, 81, 81, 139, 139, 139, 139, 154, 154]}}, "density_of_states": {"bin_width_cm-1": 10, "percent_of_modes": [0, 0, 1, 5, 14, 10, 4, 1, 1, 2, 4, 6, 2, 6, 24, 19]}, "mean_frequency_cm-1": 106, "mean_frequency_by_element_cm-1": {"Cu": 109, "I": 103}, "debye_temperature_of_the_mean_frequency_K": 203, "widest_gap_cm-1": 0, "zero_point_energy_meV_per_atom": 19.7, "vibrational_free_energy_meV_per_atom": {"50 K": 18, "100 K": 10, "200 K": -19, "298 K": -61, "600 K": -232, "1000 K": -519}, "vibrational_entropy_J_per_K_mol_atoms": {"50 K": 8.7, "100 K": 20.2, "200 K": 35.6, "298 K": 45.2, "600 K": 62.4, "1000 K": 75.1}, "isochoric_heat_capacity_J_per_K_mol_atoms": {"50 K": 12.6, "100 K": 20.2, "200 K": 23.6, "298 K": 24.3, "600 K": 24.8, "1000 K": 24.9}, "isochoric_specific_heat_at_298_K_J_per_g_K": 0.255, "mean_on_site_force_constant_N_per_m": {"Cu": 52, "I": 97}, "rms_displacement_along_one_axis_at_298_K_Å": {"Cu": 0.154, "I": 0.122}, "rms_displacement_along_one_axis_at_0_K_Å": {"Cu": 0.057, "I": 0.042}, "rms_displacement_by_axis_at_298_K_Å": {"Cu": {"c": 0.149, "perpendicular to c": 0.157}, "I": {"c": 0.118, "perpendicular to c": 0.124}}}, "measured": ["Measured on CuI (F-43m): Debye temperature 168 K (polycrystal, calorimetric, adiabatic calorimetry from 5 K).", "Measured on CuI (F-43m): Debye temperature 165 K (from elastic constants, from the elastic constants measured by Hanson et al.).", "Measured on CuI (F-43m): heat capacity 54.1 J/(mol K) (298 K).", "Measured on CuI (F-43m): heat capacity 54.06 J/(mol K) (powder, 298.15 K, low-temperature data of King et al.).", "Measured on CuI (sphalerite, F-43m): heat capacity 52.6 J/(mol K), or 26.3 J/(K·mol of atoms).", "Measured on CuI (F-43m): highest zone-centre phonon 133 cm⁻¹ (single crystal, 80 K, Raman).", "Measured on CuI (F-43m): standard entropy 96.7 J/(mol K) (298 K).", "Measured on CuI (zincblende, F-43m): standard entropy 96.6 J/(mol K).", "Measured on CuI (zincblende, F-43m): zone-centre LO phonon 18.7 meV (4 K).", "Measured on CuI (zincblende, F-43m): zone-centre LO phonon 151 cm⁻¹ (40 K).", "Measured on CuI (zinc blende, F-43m): zone-centre LO phonon 147 cm⁻¹ (190 K, Raman)."], "structure": {"cell": {"a": 4.212, "c": 6.958}, "sites": [["Cu", "2b", "1/3", "2/3", 0], ["I", "2b", "1/3", "2/3", 0.3711]], "relaxed_in": "r²SCAN+rVV10", "starting_structure": "a calculated one from the Materials Project"}, "ground_state": {"method": "r²SCAN+rVV10", "program": "dft", "energy_above_hull_meV_per_atom": 28, "magnetic_order": "none"}, "notes_on_the_results": {"notes": ["The zone's boundary is listed only where a wave doubles the cell. The softest mode there has 63% of its kinetic energy on I and 37% on Cu, and moves the atoms mostly perpendicular to c.", "The spectrum has no gap wider than 6 cm⁻¹.", "The remaining notes are on the crystal's structure and ground state.", "Another structure of this formula, one from the Materials Project in space group P3m1, lies 14 meV per atom below the crystal."]}, "run_times": {"this_property": ["r²SCAN+rVV10 single point, 5 runs (4 atoms, 384 k-points): 11 to 24 s each on 4 vCPUs (AMD EPYC), summing to 1.7 min.", "r²SCAN+rVV10 single point, 24 runs: from 9 s (8 atoms, 192 k-points) to 35 s (16 atoms, 96 k-points) on 16 vCPUs (AMD EPYC), summing to 9.2 min.", "r²SCAN DFPT permittivity and Born charges with their ground state (4 atoms, 196 k-points, further k-points of its own for the field's response): 34 s on 4 vCPUs (AMD EPYC).", "phonopy, phonon spectrum and thermal properties from given force constants (4 atoms): 2 s on 4 vCPUs (AMD EPYC).", "phonopy, phonon density of states from given force constants (4 atoms): 2 s on 4 vCPUs (AMD EPYC).", "phonopy, phonon dispersion from given force constants (4 atoms): 2 s on 4 vCPUs (AMD EPYC).", "Together these used 2.6 vCPU-hours."]}}